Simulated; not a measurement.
{"formula": "Zr3Cu2Al4", "space_group": "C2/m", "property": "Bader charges", "method": {"name": "r²SCAN, with Bader's analysis of the density", "program": "our DFT code", "known_error": "In our tests on over 100 crystals, our DFT code's and VASP's mean charges of an element differed by 0.01 e in the median, and by about 0.3 e at most, in perchlorates, where our DFT code's match a calculation with all the electrons."}, "notes": ["Sites are numbered by element in the order of the structure's list, and are given only where an element's atoms differ by 0.05 e or more.", "A Bader charge is not an oxidation state: in a salt it's usually smaller, and in an alloy it also counts how the atoms share the space.", "Our own script averages the atoms' charges, and gives any maximum of the density on a bond between two like atoms of a non-metal or metalloid to those atoms.", "Electrons between the atoms, as in an electride, count as an atom's unless the density has a maximum there."], "values": {"mean_charges_e": {"Zr": 1.26, "Cu": -1.79, "Al": -0.05}, "charges_of_unlike_sites_e": {"Al1": 0.19, "Al2": -0.29}, "mean_basin_volumes_Å3": {"Zr": 15.8, "Cu": 21.1, "Al": 16.2}}, "structure": {"cell": {"a": 9.818, "b": 4.312, "c": 8.108, "beta": 115.61}, "sites": [["Zr", "2a", 0, 0, 0], ["Zr", "4i", 0.3422, 0, 0.3275], ["Cu", "4i", 0.3743, 0, 0.7062], ["Al", "4i", 0.0704, 0, 0.3946], ["Al", "4i", 0.2809, 0, 0.937]], "relaxed_in": "r²SCAN", "starting_structure": "a calculated one from the Alexandria database"}, "ground_state": {"method": "r²SCAN", "program": "our DFT code", "energy_above_hull_meV_per_atom": 54, "magnetic_order": "none"}, "run_times": {"this_property": ["Our DFT code, r²SCAN single point with Bader charges (9 atoms, 576 k-points): 15 s on 16 vCPUs (AMD EPYC)."]}}